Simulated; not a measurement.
{"formula": "Sc4Bi2SbSe", "space_group": "P2/m", "property": "optical response and colour of a metal", "method": {"name": "r²SCAN+rVV10", "program": "dft", "known_error": "In our tests on 21 metals, its reflectance near 633 nm missed the measured one by 4 percentage points in the median, but by 19 to 28 in copper, TiN and AuAl₂, and in an earlier test by 38 in VN."}, "notes": ["The spectrum is that of independent particles, without local fields or spin–orbit coupling. The free electrons' damping isn't calculated, but taken as 0.1 eV. The transitions between bands are smeared by 0.1 eV, and their lifetimes, which would smooth peaks and dips, are left out.", "A reflectance is a flat surface's at normal incidence, and the colour is that of its mirror reflection in daylight. They and ε are means over polarisations. The film is free-standing and has that mean ε, and the sunlight is AM1.5G. The sphere is far smaller than the wavelength, and a value for a range is a mean over photon energy.", "The lowest plasmon is taken as the first energy at which ε₁ rises through zero with an ε₂ under 2, or under 5 if that zero is sharp. The strongest peak of energy loss can lie far higher. Over 8 eV ε₁ often grazes zero, so the plasmon can be many eV wide, and another zero could have counted. Its energy hasn't been tested against measurement."], "values": {"unscreened_plasma_energy_of_free_electrons_eV": 3.34, "least_unscreened_plasma_energy_over_polarisations_eV": 3.2, "polarisation_of_plasmon_and_onset": "none, as they are those of the mean ε", "lowest_plasmon_eV": 15.93, "interband_onset_eV": null, "reflectance_percent": {"450 nm": 43, "550 nm": 41, "633 nm": 40, "650 nm": 40}, "permittivity_at_633_nm": {"ε1": 7.9, "ε2": 13}, "interband_ε2": {"0.5 eV": 6.7, "0.75 eV": 9.4, "1 eV": 11, "1.25 eV": 12, "1.5 eV": 13, "2 eV": 12, "3 eV": 13, "5 eV": 7.8}, "colour_CIELAB": {"L*": 70, "a*": 0, "b*": -2, "C*": 2}, "sunlight_absorbed_by_an_opaque_piece_percent": 58, "daylight_through_a_10_nm_film_percent": 32, "width_of_hyperbolic_range_eV": 0.0, "absorption_of_a_small_sphere_in_water_um2_per_um3": {"400 to 700 nm": 13, "700 to 1350 nm": 6.0}, "mean_interband_ε2_from_800_to_2500_nm": 11}, "structure": {"cell": {"a": 7.126, "b": 4.109, "c": 7.146, "beta": 109.3}, "sites": [["Sc", "2m", 0.2516, 0, 0.7387], ["Sc", "2n", 0.259, 0.5, 0.2636], ["Bi", "1a", 0, 0, 0], ["Bi", "1e", 0.5, 0.5, 0], ["Sb", "1f", 0, 0.5, 0.5], ["Se", "1g", 0.5, 0, 0.5]], "relaxed_in": "r²SCAN+rVV10", "starting_structure": "a calculated one from the Alexandria database"}, "ground_state": {"method": "r²SCAN+rVV10", "program": "dft", "energy_above_hull_meV_per_atom": 34, "magnetic_order": "none"}, "notes_on_the_results": {"notes": ["The free electrons' plasma energy is 3.34 eV (3.4 along b, 3.4 at 14° from a and 3.2 at 34° from c). The mean ε₁ first rises through zero at 0.72 eV, but with an ε₂ of 12 that is too damped to count as a plasmon. The lowest zero that is sharp, or has little loss, is the plasmon at 15.93 eV.", "Up to 8 eV, the mean ε₂ of the transitions between bands has a local peak of 14 at 2.6 eV. It is already over 1 at 0.3 eV, the lowest energy that is looked at, so no onset is given. A clear window, in which it stays under 1 just above the plasmon, is looked for only where the plasmon lies under 5 eV.", "At 633 nm, depending on the polarisation, the reflectance runs from 38 to 44%, a contrast of 6 points.", "The absorption of a small sphere of it in water has no strong, clear peak between 0.5 and 5 eV, but rises to 58 μm² per μm³ by 5 eV. The sphere's plasmon needs ε₁ near −3.5 and a small ε₂.", "From 3.77 eV to 4.38 eV, ε₁ is negative for one polarisation and positive for another, and that is the widest of several such stretches. But to count as hyperbolic it has to be larger in size than ε₂ in both, and no such range is 0.05 eV wide. Within that stretch it comes nearest at 4.28 eV, where ε is −0.49 + 9.3i at 54° from a and 0.86 + 10i along b."]}, "run_times": {"this_property": ["r²SCAN+rVV10 single point with independent-particle optics (8 atoms, 324 k-points, 130 bands, k·p interpolation between the k-points): 53 s on 16 vCPUs (AMD EPYC)."]}}